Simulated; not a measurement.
{"formula": "Cs2RbSr2Cl7", "space_group": "I4/mmm", "property": "relaxed structure and formation energy", "method": {"name": "r²SCAN+rVV10", "program": "dft"}, "notes": ["A learned potential took the relaxation's first steps, and DFT finished it. No distortion of lower symmetry was looked for, except any that an order of spins or orbitals brings, so the crystal may be unstable against one.", "The hull is built from a list of measured and predicted phases of these elements, in the same method. Most of those were relaxed by a learned potential and then loosely by DFT, which in a few left the potential's cell as it was.", "A label such as Cl1 counts that element's sites, in the structure's order.", "The formation energy is relative to bcc Cs, bcc Rb, fcc Sr (ferromagnetic in r²SCAN+rVV10, unlike the real metal; the moments lower that metal by about 8 meV per Sr atom) and Cl₂ molecules.", "Our list of phases has no other structure of this formula, so none was compared.", "The gap of a halide in r²SCAN+rVV10 is typically 25 to 35% too narrow, by our tests."], "structure": {"cell": {"a": 5.589, "c": 28.229}, "sites": [["Cs", "4e", 0, 0, 0.1811], ["Rb", "2a", 0, 0, 0], ["Sr", "4e", 0, 0, 0.4], ["Cl", "2b", 0, 0, 0.5], ["Cl", "4e", 0, 0, 0.3001], ["Cl", "8g", 0, 0.5, 0.0942]], "relaxed_in": "r²SCAN+rVV10", "before_relaxation": {"source": "a calculated one from the Alexandria database", "space_group": "I4/mmm", "cell": {"a": 5.7, "c": 28.807}, "sites": [["Cs", "4e", 0, 0, 0.1831], ["Rb", "2a", 0, 0, 0], ["Sr", "4e", 0, 0, 0.4004], ["Cl", "2b", 0, 0, 0.5], ["Cl", "4e", 0, 0, 0.3015], ["Cl", "8g", 0, 0.5, 0.0955]]}}, "values": {"formation_energy_eV_per_atom": -2.583, "energy_above_hull_meV_per_atom": 61, "cohesive_energy_eV_per_atom": 3.87, "band_gap_eV": 5.46, "gap_is_direct": false, "least_direct_gap_eV": 5.57, "density_g_per_cm3": 2.92, "volume_Å3_per_atom": 36.74, "magnetic_order": "none", "dimensions_of_bonding": 3, "is_polar": false, "nearest_neighbours_Å": {"Sr–Cl": 2.8, "Cs–Cl": 3.36, "Rb–Cl": 3.86}, "neighbours": {"Cs": "9 Cl (1 at 3.36, 4 at 3.72 and 4 at 3.99 Å)", "Rb": "12 Cl (8 at 3.86 and 4 at 3.95 Å) [RbCl₁₂ cuboctahedron]", "Sr": "6 Cl (4 at 2.80 and 2 at 2.82 Å) [SrCl₆ octahedron, angles 87 to 93°]", "Cl1": "2 Sr at 2.82 Å (180° apart) and 4 Rb at 3.95 Å", "Cl2": "1 Sr at 2.82 Å and 5 Cs (1 at 3.36 and 4 at 3.99 Å)", "Cl3": "2 Sr at 2.80 Å (173° apart), 2 Cs at 3.72 Å and 2 Rb at 3.86 Å"}, "lowest_mixture_of_other_formulas": [{"formula": "RbSr2Cl5", "space_group": "P2_1/c", "share_of_atoms": 0.667, "formation_energy_eV_per_atom": -2.795, "structure_is_from": "the Materials Project"}, {"formula": "CsCl", "space_group": "Pm-3m", "share_of_atoms": 0.333, "formation_energy_eV_per_atom": -2.341, "structure_is_from": "the Materials Project"}], "energy_above_that_mixture_meV_per_atom": 61}, "notes_on_the_results": {"notes": ["Through its 6 Cl, Sr shares corners with 5 Sr (Sr–Cl–Sr 173 to 180°). That count leaves out Cs and Rb.", "No moments survive from a start with parallel spins.", "The band gap is indirect, from the zone-boundary point k = (0.5, 0.5, 0) to Γ. The least direct gap lies at Γ. Here k is in the reciprocal axes of the conventional cell."], "on_the_method": {"known_error": "On compounds with a large volume per atom in our tests, it missed measured formation enthalpies by 0.06 eV per atom and volumes by 1.7% on average. Its competing phases and elements may have used any of our builds. Put on one zero, their energies agreed within 0.13 meV per atom in nine of ten, but about one magnetic run in fifty ended in another state."}}, "run_times": {"relaxation_and_ground_state": ["The learned potential PET-MAD, first guess at the structure, which DFT may not use (12 atoms): 13 s on 4 vCPUs (Intel Xeon).", "r²SCAN+rVV10 single point (12 atoms, 25 k-points, spin-polarised): 11 s on 4 vCPUs (Intel Xeon).", "r²SCAN+rVV10 relaxation (12 atoms, 25 k-points, 6 steps): 26 s on 4 vCPUs (Intel Xeon).", "r²SCAN+rVV10 relaxation (12 atoms, 100 k-points, 2 steps): 8 s on 16 vCPUs (Intel Xeon).", "r²SCAN+rVV10 single point with band energies (12 atoms, 25 k-points, bands at 30 k-points): 9 s on 16 vCPUs (Intel Xeon).", "r²SCAN+rVV10 single point with band energies (12 atoms, 25 k-points, bands at 7 k-points): 12 s on 4 vCPUs (Intel Xeon).", "Together these used 8.7 vCPU-minutes."]}}